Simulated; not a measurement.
{"fragment": "CH2C", "formula": "C2H2", "face": "Mo₃Si(110)", "about": "Part of a network of reactions for the thermal atomic layer deposition of Mo3Si on itself. The slab was cut from the crystal at rev-vdW-DF2's lattice (a = 4.891 Å), and is 6.7 Å thick, with its lowest 44% of atoms held and Si outermost. In rev-vdW-DF2 it had the lowest surface energy of 15 endings of 5 low-index faces that aren't polar, each in its smallest cell, at chemical potentials midway between those of the film's equilibria with its two neighbouring solids. In rev-vdW-DF2's tests of this slab with Cl, CO and an adatom, a finer k-mesh than the energies' moved an energy of adsorption by up to 0.008 eV (0.5%), a wider cell (where the site was the same) by 0.005 eV (0.3%), and more held layers by 0.05 eV (3.1%), where the percentages are of those energies' mean size.", "method": "Plane-wave PAW DFT. rev-vdW-DF2 made the structures and vibrations, from starts that learned potentials proposed, and r²SCAN+rVV10, optB88-vdW and RPBE are single points on those structures. optB88-vdW is close kin to rev-vdW-DF2, so their agreement shows little, and RPBE has no dispersion, so it binds large fragments too weakly. A star marks what is adsorbed. Each fragment is alone in its cell on a clean face, where a film that grows is crowded and rough. Energies are electronic, with no zero-point energy unless they say so. The slab is Mo48Si24, with its lowest 32 atoms held, in a cell of 1.35 nm² by 22.5 Å, with a dipole correction. Its k-mesh is 2×2 shifted for structures and 3×3 shifted for energies, which are extrapolated from a Gaussian smearing of 0.2 eV. Each energy had a search for lower electronic states. rev-vdW-DF2's also tested for a magnet, and the other methods have spin only where it found one. Free molecules and solids were relaxed in rev-vdW-DF2 too, in cells and meshes of their own, and each method has one cutoff for them and the slab. Atoms count as bonded within 1.22 times the sum of their covalent radii plus 0.1 Å, and hollows of different stacking aren't told apart. Wavenumbers are with the slab held still, so by the reduced mass the stretch of a bond to one of its atoms is too low, by up to about half where that atom is much the lighter.", "search": "The learned potential PET-MAD relaxed 40 starts, which were made by docking it at random sites. It then tried 16 changes to the lowest. Another learned potential relaxed 96 more starts. DFT relaxed 3 of the proposed structures.", "known_errors": ["Against 9 binding energies of H, O and small molecules on Ru, Rh and Ir, derived from measurements, the mean absolute error was 0.33 eV (29% of the mean size) in rev-vdW-DF2, 0.49 (43%) in r²SCAN+rVV10, 0.33 (29%) in optB88-vdW and 0.29 (25%) in RPBE. In rev-vdW-DF2, all of them were too strong. RPBE's error is mostly that of NH₃ and two alkanes, which it binds too weakly or not at all. In rev-vdW-DF2, 7 differences between them of over 0.2 eV (0.61 on average) were 25% off, and 100% had the right sign. So rev-vdW-DF2 missed our pass mark (0.2 eV and 25%, with differences under 50% off and 85% right in sign). Trends between faces are barely tested. No measured case had a halogen, a precursor or a large ligand, or was on Mo or a compound.", "A random 75 early fragments were searched again, about three times as hard and from another seed. In rev-vdW-DF2 that found a state over 0.1 eV lower (3% of a mean formation energy) in 6 of them, by at most 0.8 eV. The larger ones among them had had about 50 to 65 starts on PET-MAD, where later ones have 112."], "formation_energy_eV": {"reaction": "2 CH4(g) → CH2C* + 3 H2(g)", "rev-vdW-DF2": 2.15, "r²SCAN+rVV10": 2.5, "optB88-vdW": 2.15, "RPBE": 2.82, "range": "0.67 eV, 28% of their mean size (0.35 eV without RPBE)", "signs": "agree"}, "in_rev-vdW-DF2": {"bonded": "C to 2 Mo and 1 Si; C to 1 Mo", "bonds_to_the_slab_Å": {"C1–Si(s)": [1.86], "C1–Mo(s)": [2.14, 2.27], "C2–Mo(s)": [2.41]}, "own_bonds_Å": {"C1–C2": 1.4, "C2–H3": 1.09, "C2–H4": 1.1}, "bader_charge_e": -1.24, "bader_charges_e": {"C1": -1.15, "C2": -0.16, "H3": 0.03, "H4": 0.03}, "work_function_eV": {"clean": 4.7, "with_it": 4.65}, "d_band_centre_of_the_bonded_atoms_when_clean_eV": -0.28, "largest_move_of_a_slab_atom_Å": 0.17, "wavenumbers_cm-1": "211 233 355 416 513 666 867 1012 1281 1440 2981 3057", "poses_and_their_eV_above_it_on_the_structures_mesh": [["C to 2 Mo and 1 Si; C to 1 Mo", 0.0], ["C to 2 Mo and 1 Si; C to 1 Mo", 0.11], ["C to 2 Mo and 1 Si; C to 1 Si", 0.55]], "structure_Å": "C1 0.00 0.00 1.01; C2 1.05 -0.41 1.84; H3 1.04 -1.39 2.32; H4 1.71 0.33 2.32; Mo(s) -1.38 -0.73 -0.45; Mo(s) 1.62 -0.52 -0.50; Si(s) 0.00 1.58 0.02"}, "run_times": ["a search for a fragment's poses with the learned potential PET-MAD (76 atoms): 154 s on 16 vCPUs (AMD EPYC).", "relaxations with a learned potential, and not DFT (76 atoms): 11 s on one shared H100.", "rev-vdW-DF2 relaxation of a slab, 4 runs (72 to 76 atoms): 31 to 423 s each on 16 vCPUs (AMD EPYC, Intel Xeon).", "rev-vdW-DF2 single point on a slab, with a search for lower electronic states, 3 runs (72 to 76 atoms): 19 to 409 s each on 16 vCPUs (AMD EPYC, Intel Xeon).", "r²SCAN+rVV10 single point on a slab, with a search for lower electronic states, 2 runs (72 to 76 atoms): 95 to 115 s each on 16 vCPUs (AMD EPYC).", "optB88-vdW single point on a slab, with a search for lower electronic states, 2 runs (72 to 76 atoms): 30 to 53 s each on 16 vCPUs (AMD EPYC).", "RPBE single point on a slab, with a search for lower electronic states, 2 runs (72 to 76 atoms): 32 to 39 s each on 16 vCPUs (AMD EPYC).", "rev-vdW-DF2 force constants of an adsorbate by finite differences in the DFT code (76 atoms): 430 s on 16 vCPUs (AMD EPYC)."]}